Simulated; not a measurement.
{"material": "amorphous As₁₅Ge₁₃Se₇₂", "family": "infrared chalcogenide glasses", "design": {"base": "Se", "second": "As", "second_percent": 15, "third": "Ge", "third_percent": 13, "fourth": null, "fourth_percent": 0}, "nominal_atomic_percent": {"As": 15.0, "Ge": 13.0, "Se": 72.0}, "method": "One cell of this glass, which learned potentials quenched from the melt and DFT then relaxed. One cell's values scatter about the glass's. The melts were cooled under a load, which was chosen to bring six trial glasses near their measured densities. So fast a quench leaves more disorder than a real glass has, and the composition may really crystallise or unmix. VASP then calculated the cells in r²SCAN+rVV10 at one k-point, without spin. A cell counts as relaxed if no force is over 0.15 eV/Å. A learned potential proposes how the ions follow a strain or a field, and directions in which it slides are pinned. That can leave one cell's modulus a fifth too high. The moduli are Voigt's averages, an upper bound. Neighbours are counted within 0.4 Å of the sum of their covalent radii but not across four-membered rings, and their means are over the atoms. The mean bond length averages each kind of bond's median. The formation energy is from the elements' crystals and molecules, whose runs had their own cutoff and k-meshes, with no correction. The electrons' responses are plain r²SCAN's. The spectrum is of independent electrons on a finer mesh, with the empty bands raised by HSE06's shift. Tauc's line is fitted where α is 100,000 to 400,000 per cm. The index is at 1550 nm, from that spectrum alone. The index leaves out the defects' absorption, below the Tauc gap or under 0.25 eV in r²SCAN. A nearly gapless cell's index can be a fifth from the others'.", "check_against_measurements": {"summary": "Against measurements on chalcogenide films and glasses, this method's mean error, and its root-mean-square error in a change, were: density 3% low and 4% (32 cases, and 1 with no value); Young's modulus 14% low and 20% (32 cases); index 7% high and 11% (18 cases); dielectric constant κ 4% high and 24% (8 cases, and 2 with no value); Tauc gap 22% low and 29% (27 cases). Over amorphous materials of all sorts, they were 1% high and 2% for 50 bond lengths, and 1% high and 13% for 53 coordination numbers. Between like materials the Tauc gap did no better than predicting no change. There were too few cases to judge dielectric constant κ. No formation energy or thermal conductivity was compared.", "properties": {"density": {"bar": "met", "least_change_taken_as_resolved": "10%"}, "Young's modulus": {"bar": "missed, with an error in a change of 20%, against a bar of 13% and 44% for predicting no change", "least_change_taken_as_resolved": "22%"}, "refractive index": {"bar": "missed, with an error in a change of 11%, against a bar of 3.5% and 22% for predicting no change", "least_change_taken_as_resolved": "13%"}, "mean bond length": {"bar": "missed, with an error in a change of 2.7% among films, against a bar of 2% and 22% for predicting no change", "least_change_taken_as_resolved": "4%"}, "mean coordination number": {"bar": "missed, with an error in a change of 13% (15% among films), against a bar of 10% and 69% for predicting no change", "least_change_taken_as_resolved": "17%"}}, "failed": {"Tauc gap, between like materials": "an error in a change of 29%, against a bar of 9% and 24% for predicting no change"}}, "atoms_in_the_cell": {"As": 14, "Ge": 13, "Se": 70}, "density_g_per_cm3": 4.261, "youngs_modulus_gpa": 15.323, "mean_coordination": 2.412, "mean_bond_length_angstrom": 2.394, "formation_energy_ev_per_atom": -0.08, "static_dielectric_constant": 8.491, "refractive_index": 2.585, "tauc_gap_ev": 1.732, "bulk_modulus_gpa": 11.675, "shear_modulus_gpa": 5.98, "electronic_dielectric_constant": 6.535, "hse06_gap_between_levels_at_gamma_ev": 1.974, "failures": [], "structure_from_the_learned_potential": {"cubic_cell_side_angstrom": 14.237, "positions_angstrom": {"As": [[3.774, 9.817, 8.072], [2.657, 13.297, 12.984], [13.007, 4.514, 6.467], [8.275, 8.915, 7.687], [5.237, 0.968, 0.624], [2.641, 6.906, 6.19], [6.511, 5.814, 13.66], [0.3, 6.865, 11.846], [6.322, 2.904, 11.891], [3.679, 7.513, 0.048], [5.542, 4.694, 6.78], [11.39, 8.836, 13.705], [9.89, 5.748, 14.124], [7.96, 3.222, 8.167]], "Ge": [[3.804, 11.694, 5.532], [10.43, 1.941, 14.179], [12.435, 12.441, 3.923], [1.126, 4.788, 8.922], [0.101, 10.543, 13.32], [10.147, 1.679, 10.599], [13.793, 1.64, 8.98], [7.93, 11.093, 10.04], [9.372, 12.257, 4.269], [0.418, 12.975, 10.843], [12.55, 1.5, 2.715], [8.387, 8.876, 12.884], [6.63, 11.898, 3.182]], "Se": [[9.218, 10.931, 12.001], [7.355, 12.109, 0.901], [11.076, 12.566, 5.873], [9.271, 0.623, 12.57], [12.456, 2.174, 10.883], [9.317, 6.838, 11.971], [4.172, 0.871, 6.872], [12.94, 11.602, 11.704], [6.004, 9.039, 12.657], [2.579, 12.037, 10.88], [13.351, 2.112, 6.718], [4.743, 5.561, 1.035], [13.423, 8.167, 6.637], [12.959, 9.938, 0.88], [12.421, 0.781, 0.483], [5.633, 7.723, 4.157], [5.215, 9.276, 0.648], [9.406, 6.972, 4.001], [7.517, 13.75, 4.408], [13.103, 9.78, 8.28], [1.476, 5.372, 13.394], [13.969, 13.539, 8.656], [3.033, 0.53, 1.565], [5.531, 11.12, 7.01], [12.503, 8.939, 4.632], [7.636, 0.058, 8.478], [10.054, 4.712, 4.296], [5.566, 3.129, 8.665], [11.546, 8.741, 9.786], [4.276, 2.003, 12.92], [10.589, 4.498, 6.551], [2.566, 13.659, 6.048], [10.149, 7.534, 8.421], [0.811, 0.494, 12.365], [9.216, 11.081, 8.062], [2.222, 10.063, 6.209], [2.253, 4.59, 6.842], [8.049, 10.254, 4.174], [9.97, 0.134, 8.81], [1.609, 11.825, 0.351], [0.901, 6.015, 1.317], [14.003, 14.193, 3.748], [5.541, 5.15, 11.541], [6.517, 3.188, 5.108], [1.531, 2.655, 9.869], [12.021, 6.741, 0.373], [13.99, 10.665, 4.014], [2.101, 6.478, 10.241], [1.499, 3.06, 3.721], [4.595, 1.956, 4.734], [6.73, 13.162, 10.314], [9.358, 9.098, 0.788], [1.453, 8.958, 12.142], [10.395, 1.5, 3.731], [3.933, 6.065, 4.3], [4.301, 11.523, 3.202], [13.062, 5.292, 8.738], [7.33, 6.676, 2.906], [13.505, 3.641, 3.164], [4.402, 7.461, 7.728], [7.444, 3.587, 13.928], [7.676, 5.545, 7.461], [5.459, 12.943, 14.013], [10.718, 12.227, 2.309], [9.061, 3.773, 10.237], [2.535, 2.86, 1.645], [2.074, 8.051, 1.716], [9.056, 2.219, 1.898], [11.289, 3.985, 13.3], [6.758, 9.052, 9.646]]}}, "structure_relaxed_by_dft": {"cubic_cell_side_angstrom": 14.311, "positions_angstrom": {"As": [[3.873, 9.838, 8.219], [2.709, 13.203, 12.89], [12.992, 4.536, 6.517], [8.276, 9.038, 7.691], [5.256, 0.975, 0.51], [2.696, 6.977, 6.248], [6.56, 5.862, 13.613], [0.13, 6.798, 11.97], [6.453, 2.952, 11.847], [3.706, 7.616, 14.291], [5.56, 4.606, 6.809], [11.429, 8.871, 13.845], [9.96, 5.769, 14.17], [8.055, 3.2, 8.175]], "Ge": [[3.759, 11.798, 5.656], [10.511, 1.966, 14.261], [12.53, 12.485, 3.959], [1.066, 4.797, 9.003], [0.046, 10.597, 13.322], [10.283, 1.664, 10.676], [13.827, 1.618, 8.981], [7.995, 11.187, 10.138], [9.433, 12.325, 4.327], [0.325, 13.026, 10.849], [12.662, 1.488, 2.705], [8.435, 8.91, 12.945], [6.625, 11.999, 3.302]], "Se": [[9.245, 10.996, 12.125], [7.351, 12.233, 1.02], [11.176, 12.605, 5.91], [9.31, 0.678, 12.648], [12.597, 2.135, 10.966], [9.403, 6.903, 12.015], [4.248, 0.815, 7.041], [12.89, 11.774, 11.833], [6.056, 9.041, 12.658], [2.418, 11.914, 10.819], [13.339, 2.126, 6.732], [4.747, 5.597, 0.88], [13.516, 8.169, 6.697], [13.053, 10.002, 0.879], [12.507, 0.803, 0.454], [5.435, 7.824, 3.92], [5.279, 9.342, 0.584], [9.341, 7.117, 4.147], [7.601, 13.86, 4.47], [13.186, 9.742, 8.368], [1.403, 5.51, 13.633], [13.935, 13.585, 8.663], [3.022, 0.602, 1.361], [5.503, 11.309, 7.162], [12.604, 8.995, 4.698], [7.75, 0.121, 8.633], [10.12, 4.885, 4.311], [5.659, 2.959, 8.675], [11.524, 8.748, 9.823], [4.4, 2.011, 12.828], [10.592, 4.527, 6.578], [2.587, 13.838, 6.005], [10.161, 7.605, 8.371], [0.944, 0.44, 12.347], [9.287, 11.16, 8.163], [2.188, 10.206, 6.48], [2.24, 4.694, 6.944], [8.074, 10.348, 4.263], [10.094, 0.052, 8.948], [1.703, 11.761, 0.23], [0.954, 6.211, 1.501], [14.111, 14.236, 3.737], [5.677, 5.201, 11.447], [6.607, 3.145, 5.145], [1.531, 2.601, 9.782], [12.079, 6.772, 0.415], [14.104, 10.7, 4.058], [2.036, 6.319, 10.516], [1.545, 3.003, 3.737], [4.703, 1.836, 4.883], [6.879, 13.29, 10.486], [9.338, 9.097, 0.811], [1.176, 8.991, 11.946], [10.501, 1.522, 3.713], [3.893, 6.062, 4.327], [4.311, 11.516, 3.324], [13.077, 5.305, 8.805], [7.305, 6.786, 2.972], [13.655, 3.624, 3.13], [4.545, 7.534, 7.702], [7.507, 3.647, 13.928], [7.622, 5.539, 7.592], [5.431, 12.932, 14.169], [10.795, 12.214, 2.364], [9.214, 3.747, 10.211], [2.685, 2.954, 1.707], [2.147, 8.277, 1.664], [9.187, 2.352, 1.91], [11.369, 4.0, 13.358], [6.808, 9.162, 9.697]]}}, "run_times": ["melt and quench on a learned NEP in LAMMPS, and an anneal on PET-MAD-S 1.6, 6 runs (97 to 103 atoms): 1,131 to 1,295 s each on 4 vCPUs (AMD EPYC).", "r²SCAN+rVV10 relaxation in VASP, 6 runs (97 to 103 atoms): 357 to 1,178 s each on 16 vCPUs (AMD EPYC, Intel Xeon).", "r²SCAN response to a field in VASP, 4 runs (97 to 103 atoms): 1,374 to 2,549 s each on 16 vCPUs (AMD EPYC).", "r²SCAN+rVV10 force constants in VASP, 4 runs (97 to 103 atoms): 821 to 908 s each on 16 vCPUs (AMD EPYC, Intel Xeon).", "r²SCAN+rVV10 elastic constants in VASP, 6 runs (97 to 103 atoms): 973 to 1,390 s each on 16 vCPUs (AMD EPYC, Intel Xeon).", "HSE06 levels in VASP, 4 runs (97 to 103 atoms): 171 to 252 s each on 16 vCPUs (AMD EPYC).", "r²SCAN optical spectrum in VASP, 4 runs (97 to 103 atoms): 403 to 801 s each on 16 vCPUs (AMD EPYC, Intel Xeon)."]}